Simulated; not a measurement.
{"formula": "Bi2V3(PO4)6", "space_group": "P1", "property": "refractive index and optical absorption", "method": {"name": "r²SCAN+U by independent particles, moved to HSE06's gap, without excitons, local fields, phonons or spin–orbit coupling", "program": "dft", "known_error": "We have no test on magnets, and in our tests on 54 other crystals with direct gaps over 1.2 eV, it missed the refractive index measured below the gap by 3% on average."}, "notes": ["HSE06 can hold up moments and open a false gap in a compound that is really a metal, as many with one d electron or a mixed valence are.", "The onsets share the error of HSE06's gap. In our tests on seven magnetic oxides of Ti or V, HSE06's gap was 0.9 to 2.2 eV wider than the measured one.", "Coordinates of k are in the reciprocal axes of the conventional cell.", "The remaining notes are on the crystal's structure and ground state.", "In our tests on oxides, the gap in r²SCAN with a U missed measured ones by 0.5 eV on average, and was about as often too wide as too narrow.", "r²SCAN+U can choose the wrong magnetic order, or give one to a crystal that really has none.", "With a U, an order of the d orbitals can distort a crystal far more than it really does."], "caution": "Some of these results are doubtful; see the notes after them.", "values": {"refractive_index_at_long_wavelengths": 1.98, "electronic_permittivity": 3.93, "refractive_index_at_589_nm": 2.05, "refractive_index_at_589_nm_by_polarisation": {"at 15° from a": 1.97, "at 42° from b": 2.02, "at 18° from c": 2.18}, "birefringence_at_long_wavelengths": 0.078, "birefringence_at_589_nm": 0.207, "abbe_number": null, "onset_of_direct_absorption_at_1_per_μm_eV": 1.98, "onset_above_band_gap_eV": 0.01, "onset_of_direct_absorption_at_10_per_μm_eV": 3.4, "direct_absorption_at_589_nm_per_μm": 6.7, "efficiency_of_an_ideal_solar_cell_0.5_μm_thick_by_direct_absorption_percent": 18.3}, "structure": {"cell": {"a": 8.376, "b": 8.407, "c": 8.899, "alpha": 62.23, "beta": 62.16, "gamma": 60.17}, "sites": [["Bi", "1a", 0, 0, 0], ["Bi", "1a", 0.4805, 0.4729, 0.5691], ["V", "1a", 0.1564, 0.1446, 0.5477], ["V", "1a", 0.6448, 0.6329, 0.083], ["V", "1a", 0.842, 0.836, 0.4798], ["P", "1a", 0.0192, 0.4528, 0.7627], ["P", "1a", 0.2285, 0.9282, 0.2634], ["P", "1a", 0.4601, 0.7545, 0.769], ["P", "1a", 0.5787, 0.2228, 0.263], ["P", "1a", 0.7615, 0.0124, 0.7667], ["P", "1a", 0.9431, 0.5786, 0.2568], ["O", "1a", 0.022, 0.3955, 0.3912], ["O", "1a", 0.0807, 0.6579, 0.085], ["O", "1a", 0.094, 0.8073, 0.3446], ["O", "1a", 0.1003, 0.2488, 0.7469], ["O", "1a", 0.1845, 0.0125, 0.4028], ["O", "1a", 0.1862, 0.5078, 0.7264], ["O", "1a", 0.1911, 0.0642, 0.0879], ["O", "1a", 0.2547, 0.8933, 0.761], ["O", "1a", 0.3979, 0.1818, 0.4017], ["O", "1a", 0.4337, 0.7754, 0.2465], ["O", "1a", 0.4853, 0.7087, 0.9469], ["O", "1a", 0.5115, 0.5689, 0.7371], ["O", "1a", 0.5452, 0.4275, 0.248], ["O", "1a", 0.5777, 0.1778, 0.7273], ["O", "1a", 0.5898, 0.8678, 0.6217], ["O", "1a", 0.6499, 0.186, 0.0885], ["O", "1a", 0.716, 0.8652, 0.9472], ["O", "1a", 0.752, 0.0887, 0.3454], ["O", "1a", 0.7935, 0.5494, 0.2229], ["O", "1a", 0.8109, 0.748, 0.3424], ["O", "1a", 0.8699, 0.4629, 0.9437], ["O", "1a", 0.8754, 0.909, 0.6232], ["O", "1a", 0.9025, 0.0916, 0.7506], ["O", "1a", 0.9175, 0.5839, 0.6189]], "relaxed_in": "r²SCAN+U (U = 1 eV on V)", "starting_structure": "a calculated one from the Alexandria database"}, "ground_state": {"method": "r²SCAN+U", "program": "dft", "energy_above_hull_meV_per_atom": 68, "magnetic_order": "ferromagnetic", "kind_of_order_is_decided_in_this_method": false}, "notes_on_the_results": {"notes": ["Every transition is moved up by 1.13 eV, which makes the least direct gap 1.98 eV, as in HSE06. That is also its band gap, to within 0.02 eV.", "The transition across r²SCAN+U's least direct gap, at a point near k = (0.2, 0.17, 0.25), is forbidden or nearly so: its Kane energy 2|p|²/m is under 0.01 eV. No transition at that point up to 3.0 eV higher has a mean Kane energy of 1 eV.", "The polarisations' onsets lie close together: their spread, from where one reaches 1 per μm to where all do, is 0.05 eV.", "Up to 9 eV, the mean ε₂, smoothed by 0.1 eV, has peaks of 0.79 at 2.1 eV, 3.6 at 3.7 eV and 3.5 at 7.0 eV.", "Light of 589 nm lies above the direct gap, so the index there is the real part of a complex one, which we haven't tested and which can change fast with the wavelength. The mean index doesn't rise from 656 nm to 486, where it is 2.15 and 2.09, so it has no Abbe number.", "Sunlight (AM1.5G) offers 15.3 mA/cm² above the band gap of 1.97 eV, of which a film 500 nm thick on a mirror, with no reflection at its front, absorbs 11.9. With only the radiative loss of a perfect absorber with that gap, a film's efficiency would be 18.3%. That is as uncertain as the absorption near the edge.", "The shift exceeds the gap that it corrects, so the strength of the absorption near the edge is uncertain. Where that absorption is strong, the index is uncertain too, even at long wavelengths. In a magnet one shift for all transitions is crude, and those within an ion's own shell, which colour many such crystals, are missing. If p, d or f levels of Bi form a band edge, spin–orbit coupling mixes them, which can brighten a weak or forbidden transition, though not one that parity forbids.", "The remaining notes are on the crystal's structure and ground state.", "The crystal's relaxation began in space group R3 with 35 atoms in the primitive cell, and didn't keep that symmetry.", "The magnetic order is undecided, since the lowest states are too close to rank with confidence.", "The gap depends on the order: in r²SCAN+U and on the same k-points, another state, with opposed spins and no net moment, has a gap that is 0.06 eV wider."]}, "run_times": {"this_property": ["HSE06 single point with band energies (35 atoms, 3×3×3 k-mesh, bands at 12 k-points, spin-polarised): 3.0 min on 32 vCPUs (AMD EPYC).", "r²SCAN+U single point with independent-particle optics (35 atoms, 144 k-points, 72-point k-mesh for the optics, 238 bands, k·p interpolation between the k-points, spin-polarised): 4.7 min on 16 vCPUs (AMD EPYC).", "r²SCAN+U single point with independent-particle optics (35 atoms, 144 k-points, 1 k-point for the optics, 60 empty bands, spin-polarised): 7.9 min on 16 vCPUs (AMD EPYC).", "Together these used 5.0 vCPU-hours."]}}